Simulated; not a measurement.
{"formula": "Ni2P", "space_group": "P-62m", "property": "relaxed structure and ground state", "method": {"name": "vdW-DF-cx", "program": "VASP 6.6.1", "in_general": "The crystal is relaxed with density functional theory in VASP, a plane-wave PAW code, using vdW-DF-cx, a nonlocal van der Waals functional, with spin. DFT starts from a learned potential's guess (PET-MAD or PET-OMat) where that lies near the starting structure, and from the starting structure too where the guess goes far. A few collinear magnetic orders are tried wherever a moment survives, and the relaxation keeps the starting symmetry unless such an order lowers it. All this is at 0 K, for perfectly ordered crystals, without zero-point energy, spin–orbit coupling or a Hubbard U. VASP gives the energies, forces and stresses, and our own optimiser moves the atoms and the cell, with the stress corrected for the finite cutoff."}, "structure": {"cell": {"a": 5.826, "c": 3.331}, "sites": [["Ni", "3f", 0.4002, 0, 0], ["Ni", "3g", 0.7405, 0, 0.5], ["P", "1a", 0, 0, 0], ["P", "2d", "1/3", "2/3", 0.5]], "relaxed_in": "vdW-DF-cx", "starting_structure": "a measured one from the Crystallography Open Database", "before_relaxation": {"space_group": "P-62m", "cell": {"a": 5.859, "c": 3.382}, "sites": [["Ni", "3f", 0.4043, 0, 0], ["Ni", "3g", 0.7425, 0, 0.5], ["P", "1a", 0, 0, 0], ["P", "2d", "1/3", "2/3", 0.5]]}}, "values": {"volume_Å3_per_atom": 10.88, "density_g_per_cm3": 7.55, "formation_energy_eV_per_atom": -0.521, "band_gap_eV": 0.0, "magnetic_order": "none"}, "measured": ["Measured at an unlisted temperature: a = 5.859 Å and c = 3.382 Å (Arkiv foer Kemi 23, 335, 1965; COD 1537576). The relaxed volume is 2.6% smaller. In the measured cell, the relaxed fractional coordinates put every atom within 0.03 Å of its measured place."], "notes_on_the_results": {"notes": ["Relaxed Ni₂P: space group P-62m, 9 atoms in the primitive cell, 10.88 Å³ per atom, 7.55 g/cm³", "Neighbours: Ni1 has 5 P (1 at 2.33 and 4 at 2.44 Å) and 6 Ni (2 at 2.59 and 4 at 2.64 Å). Ni2 has 4 P (2 at 2.19 and 2 at 2.25 Å) and 8 Ni (2 at 2.59, 2 at 2.62 and 4 at 2.64 Å) [NiP₄ tetrahedron, angles 96 to 115°]. P1 has 9 Ni (6 at 2.25 and 3 at 2.33 Å) [PNi₉ tricapped trigonal prism]. P2 has 9 Ni (3 at 2.19 and 6 at 2.44 Å) [PNi₉ tricapped trigonal prism].", "Formation energy: −0.521 eV per atom, from ferromagnetic fcc Ni (space group Fm-3m) and black P (space group Cmce; measured enthalpies usually start from red P or else from white P, which lies higher).", "Magnetism: no moments. No lower state came from starting with parallel or opposed spins.", "Band gap (vdW-DF-cx): none, so it is a metal. The density of states at the Fermi level, averaged over about 0.1 eV, is 0.69 per eV per atom."]}, "run_times": {"this_calculation": ["VASP, vdW-DF-cx single point, 9 runs (9 atoms): from 49 s (96 k-points, spin-polarised, light settings) to 2.8 min (360 k-points, spin-polarised, light settings) on 16 vCPUs, summing to 13 min.", "VASP, vdW-DF-cx single point, 2 runs (18 atoms, 180 k-points, spin-polarised, light settings): 3.4 to 4.6 min each on 32 vCPUs.", "The learned potential PET-OMat, finite-difference Hessian to precondition DFT's relaxation, 2 runs (9 atoms): 8 to 9 s each on 4 vCPUs (AMD EPYC).", "VASP, vdW-DF-cx relaxation, 2 runs (9 atoms, 3 steps): 3.5 min (588 k-points) and 5.4 min (225 k-points) on 16 vCPUs (AMD EPYC).", "VASP, vdW-DF-cx single point with band energies (9 atoms, 588 k-points, bands at 120 k-points): 2.4 min on 16 vCPUs (AMD EPYC).", "Together these used 11 vCPU-hours."]}}